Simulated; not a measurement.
{"formula": "Sc12Ni5Sb", "space_group": "Immm", "property": "Bader charges", "method": {"name": "r²SCAN, with Bader's analysis of the density", "program": "our DFT code", "known_error": "In our tests on over 100 crystals, our DFT code's and VASP's mean charges of an element differed by 0.01 e in the median, and by about 0.3 e at most, in perchlorates, where our DFT code's match a calculation with all the electrons."}, "notes": ["Sites are numbered by element in the order of the structure's list, and are given only where an element's atoms differ by 0.05 e or more.", "A Bader charge is not an oxidation state: in a salt it's usually smaller, and in an alloy it also counts how the atoms share the space.", "Our own script averages the atoms' charges, and gives any maximum of the density on a bond between two like atoms of a non-metal or metalloid to those atoms.", "Electrons between the atoms, as in an electride, count as an atom's unless the density has a maximum there.", "The values leave out spin–orbit coupling.", "The remaining notes are on the crystal's structure and ground state.", "r²SCAN can give a metal moments that are too large, or that the real one lacks, and can choose the wrong order."], "caution": "The crystal's structure or ground state is in some doubt; see the notes after the results.", "values": {"mean_charges_e": {"Sc": 1.13, "Ni": -2.26, "Sb": -2.22}, "charges_of_unlike_sites_e": {"Sc1": 0.85, "Sc2": 1.23, "Sc3": 1.31, "Ni1": -2.56, "Ni2": -2.13, "Ni3": -2.25}, "mean_basin_volumes_Å3": {"Sc": 15.1, "Ni": 26.5, "Sb": 40.9}}, "structure": {"cell": {"a": 8.71, "b": 8.829, "c": 9.23}, "sites": [["Sc", "8l", 0, 0.1985, 0.2144], ["Sc", "8m", 0.3011, 0, 0.321], ["Sc", "8n", 0.2887, 0.1799, 0], ["Ni", "2a", 0, 0, 0], ["Ni", "4g", 0, 0.3596, 0], ["Ni", "4j", 0.5, 0, 0.1303], ["Sb", "2c", 0.5, 0.5, 0]], "relaxed_in": "r²SCAN", "starting_structure": "a calculated one from the Alexandria database"}, "ground_state": {"method": "r²SCAN", "program": "our DFT code", "energy_above_hull_meV_per_atom": 0, "magnetic_order": "ferromagnetic", "kind_of_order_is_decided_in_this_method": false}, "notes_on_the_results": {"notes": ["The remaining notes are on the crystal's structure and ground state.", "The magnetic order is undecided, since the lowest states are too close to rank with confidence."]}, "run_times": {"this_property": ["Our DFT code, r²SCAN single point with Bader charges (18 atoms, 256 k-points, spin-polarised): 91 s on 16 vCPUs (AMD EPYC)."]}}